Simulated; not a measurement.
{"formula": "Sb2OSeS", "space_group": "C2/m", "property": "shifts of the vibrations at Γ with pressure", "method": {"name": "harmonic modes at Γ, from force constants by displacements in r²SCAN+rVV10, in cells with 2% less and more volume, with the shape and atoms relaxed", "program": "The DFT code, with our own scripts for the modes and their slopes", "known_error": "In our tests on 14 insulators without moments, half of 62 measured slopes, all under 10 cm⁻¹ per GPa, were met within 0.4, and nine in ten within 1.1."}, "notes": ["A Grüneisen parameter is −d ln ν/d ln V, and a slope is that times the frequency over the bulk modulus, both at zero pressure and 0 K.", "Under 50 cm⁻¹ neither a Grüneisen parameter nor a slope counts as a value, since a small error in the forces can change them much.", "In our tests, two codes' Grüneisen parameters differed by up to 0.15 for lines above 170 cm⁻¹, and mostly by up to 0.4 for those from 90 to 150, and none under 90 was compared. For a line near 90 cm⁻¹ that pressure softens fast, they were −5.9 and −4.4.", "Polar modes are taken at their transverse frequencies.", "The cell's angles change too, so the axes' changes needn't add up to the volume's.", "Wavevectors q are in the reciprocal axes of the conventional cell.", "The values leave out spin–orbit coupling.", "The remaining notes are on the crystal's structure and ground state.", "The gap in r²SCAN+rVV10 is typically 20 to 30% too narrow, by our tests."], "caution": "Some of these results are doubtful; see the notes after them.", "structure": {"cell": {"a": 11.244, "b": 4.07, "c": 10.275, "beta": 103.62}, "sites": [["Sb", "4i", 0.1147, 0, 0.388], ["Sb", "4i", 0.2014, 0, 0.8669], ["O", "4i", 0.2554, 0, 0.0689], ["Se", "4i", 0.4171, 0, 0.808], ["S", "4i", 0.3355, 0, 0.4125]], "relaxed_in": "r²SCAN+rVV10", "starting_structure": "a calculated one, made by putting other elements into a structure from the Materials Project or the Crystallography Open Database and relaxing it with the learned potential PET-OMat"}, "values": {"highest_mode_slope_cm-1_per_GPa": 5.9, "highest_mode_gruneisen_parameter": 0.26, "least_gruneisen_parameter_of_modes_from_50_cm-1": -0.3, "modes": [{"frequency_cm-1": 29, "symmetry": "Bg", "allowed_in": "Raman", "gruneisen_parameter": null, "slope_cm-1_per_GPa": null, "kinetic_energy_and_motion": "Sb 96%"}, {"frequency_cm-1": 38, "symmetry": "Au", "allowed_in": "infrared", "gruneisen_parameter": null, "slope_cm-1_per_GPa": null, "kinetic_energy_and_motion": "Sb 94%"}, {"frequency_cm-1": 51, "symmetry": "Bu", "allowed_in": "infrared", "gruneisen_parameter": 2.8, "slope_cm-1_per_GPa": 5.3, "kinetic_energy_and_motion": "Sb 76%"}, {"frequency_cm-1": 52, "symmetry": "Ag", "allowed_in": "Raman", "gruneisen_parameter": 0.3, "slope_cm-1_per_GPa": 0.7, "kinetic_energy_and_motion": "Sb 57%, Se 37%"}, {"frequency_cm-1": 78, "symmetry": "Bu", "allowed_in": "infrared", "gruneisen_parameter": 0.8, "slope_cm-1_per_GPa": 2.3, "kinetic_energy_and_motion": "Sb 67%, Se 20%"}, {"frequency_cm-1": 82, "symmetry": "Au", "allowed_in": "infrared", "gruneisen_parameter": 2.0, "slope_cm-1_per_GPa": 6.1, "kinetic_energy_and_motion": "Se 41%, Sb 35%, S 24%"}, {"frequency_cm-1": 83, "symmetry": "Ag", "allowed_in": "Raman", "gruneisen_parameter": 0.6, "slope_cm-1_per_GPa": 1.9, "kinetic_energy_and_motion": "Sb 63%, Se 35%"}, {"frequency_cm-1": 99, "symmetry": "Bg", "allowed_in": "Raman", "gruneisen_parameter": 0.8, "slope_cm-1_per_GPa": 2.8, "kinetic_energy_and_motion": "Sb 95%"}, {"frequency_cm-1": 117, "symmetry": "Ag", "allowed_in": "Raman", "gruneisen_parameter": 0.5, "slope_cm-1_per_GPa": 2.2, "kinetic_energy_and_motion": "Sb 72%, Se 17%"}, {"frequency_cm-1": 124, "symmetry": "Bg", "allowed_in": "Raman", "gruneisen_parameter": 0.6, "slope_cm-1_per_GPa": 3.0, "kinetic_energy_and_motion": "Se 88%"}, {"frequency_cm-1": 150, "symmetry": "Bu", "allowed_in": "infrared", "gruneisen_parameter": 0.7, "slope_cm-1_per_GPa": 3.8, "kinetic_energy_and_motion": "Se 52%, Sb 34%"}, {"frequency_cm-1": 159, "symmetry": "Au", "allowed_in": "infrared", "gruneisen_parameter": 0.8, "slope_cm-1_per_GPa": 4.9, "kinetic_energy_and_motion": "S 65%, Se 34%"}, {"frequency_cm-1": 173, "symmetry": "Ag", "allowed_in": "Raman", "gruneisen_parameter": 0.44, "slope_cm-1_per_GPa": 2.8, "kinetic_energy_and_motion": "Sb 48%, Se 45%"}, {"frequency_cm-1": 181, "symmetry": "Ag", "allowed_in": "Raman", "gruneisen_parameter": 0.44, "slope_cm-1_per_GPa": 3.0, "kinetic_energy_and_motion": "S 48%, Sb 29%, Se 22%"}, {"frequency_cm-1": 190, "symmetry": "Bg", "allowed_in": "Raman", "gruneisen_parameter": 0.66, "slope_cm-1_per_GPa": 4.7, "kinetic_energy_and_motion": "S 95%"}, {"frequency_cm-1": 191, "symmetry": "Bu", "allowed_in": "infrared", "gruneisen_parameter": 0.53, "slope_cm-1_per_GPa": 3.8, "kinetic_energy_and_motion": "Se 65%, Sb 23%"}, {"frequency_cm-1": 204, "symmetry": "Bu", "allowed_in": "infrared", "gruneisen_parameter": 0.38, "slope_cm-1_per_GPa": 2.9, "kinetic_energy_and_motion": "S 75%, Sb 19%"}, {"frequency_cm-1": 205, "symmetry": "Ag", "allowed_in": "Raman", "gruneisen_parameter": 0.61, "slope_cm-1_per_GPa": 4.7, "kinetic_energy_and_motion": "O 64%, Sb 31%"}, {"frequency_cm-1": 220, "symmetry": "Ag", "allowed_in": "Raman", "gruneisen_parameter": 0.44, "slope_cm-1_per_GPa": 3.6, "kinetic_energy_and_motion": "Se 38%, S 32%, Sb 21%"}, {"frequency_cm-1": 231, "symmetry": "Ag", "allowed_in": "Raman", "gruneisen_parameter": 0.31, "slope_cm-1_per_GPa": 2.7, "kinetic_energy_and_motion": "Sb 65%, O 18%"}, {"frequency_cm-1": 271, "symmetry": "Au", "allowed_in": "infrared", "gruneisen_parameter": 1.7, "slope_cm-1_per_GPa": 17.2, "kinetic_energy_and_motion": "O 92%; stretches Sb–O"}, {"frequency_cm-1": 274, "symmetry": "Bu", "allowed_in": "infrared", "gruneisen_parameter": 0.22, "slope_cm-1_per_GPa": 2.2, "kinetic_energy_and_motion": "O 76%, Sb 18%"}, {"frequency_cm-1": 326, "symmetry": "Bu", "allowed_in": "infrared", "gruneisen_parameter": -0.3, "slope_cm-1_per_GPa": -3.6, "kinetic_energy_and_motion": "S 77%, Sb 21%"}, {"frequency_cm-1": 326, "symmetry": "Ag", "allowed_in": "Raman", "gruneisen_parameter": 0.02, "slope_cm-1_per_GPa": 0.3, "kinetic_energy_and_motion": "S 88%"}, {"frequency_cm-1": 566, "symmetry": "Bu", "allowed_in": "infrared", "gruneisen_parameter": -0.06, "slope_cm-1_per_GPa": -1.3, "kinetic_energy_and_motion": "O 88%; stretches Sb–O"}, {"frequency_cm-1": 583, "symmetry": "Ag", "allowed_in": "Raman", "gruneisen_parameter": 0.09, "slope_cm-1_per_GPa": 2.0, "kinetic_energy_and_motion": "O 99%; stretches Sb–O"}, {"frequency_cm-1": 610, "symmetry": "Bg", "allowed_in": "Raman", "gruneisen_parameter": 0.26, "slope_cm-1_per_GPa": 5.9, "kinetic_energy_and_motion": "O 100%; stretches Sb–O"}], "bulk_modulus_GPa": 27, "percent_change_of_axes_for_1_percent_of_volume": {"a": 0.46, "b": 0.15, "c": 0.29}}, "ground_state": {"method": "r²SCAN+rVV10", "program": "dft", "energy_above_hull_meV_per_atom": 3, "magnetic_order": "none"}, "notes_on_the_results": {"notes": ["Its harmonic spectrum, by frozen waves, leaves it unsettled whether any mode is imaginary. The lowest came out at 6i cm⁻¹ at q = (1/2, 1/2, 1/2)."]}, "run_times": {"this_property": ["r²SCAN+rVV10 relaxation in a fixed cell, 9 runs (10 atoms, 180 k-points): from 12 s (4 steps) to 29 s (6 steps) on 16 vCPUs (AMD EPYC), summing to 2.8 min.", "r²SCAN+rVV10 finite-difference Γ-point phonons with their ground state, 4 runs (10 atoms): from 2.6 min (120 k-points) to 12 min (400 k-points) on 16 vCPUs (Intel Xeon), summing to 30 min.", "Together these used 8.7 vCPU-hours."]}}